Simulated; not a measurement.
{"formula": "Cu4O3", "space_group": "I4_1/amd", "property": "infrared spectrum", "method": {"name": "PBEsol+U (U = 7 eV on Cu), from the harmonic vibrations at Γ and the Born charges", "program": "dft", "known_error": "In our tests of r²SCAN on 200 measured infrared and Raman lines of 41 crystals, half of the frequencies were within 1.6% and nine in ten within 7%, soft ones worst, but no intensity was compared with a measurement; none of those tests was in PBEsol+U."}, "notes": ["The magnetic order has less symmetry than the atoms, and the modes are averaged over its domains, so any splitting that it causes is left out.", "The lines are at their harmonic, transverse frequencies. Stability away from Γ wasn't calculated. Only some are described one by one, mostly the strongest. Intensities are areas, averaged over directions and for a mole of the formula as it's written. A relative one has the largest as 100. Brackets give the direction of the field that is absorbed. Only the main shares of the kinetic energy are given. A line with no motion named may still stretch bonds.", "The remaining notes are on the crystal's structure and ground state.", "r²SCAN binds monovalent Cu in oxides too weakly against divalent Cu and the metal, by about 0.1 eV for each Cu atom in our test against measurement. So it makes Cu₂O unstable against CuO and Cu, though the real one is stable.", "r²SCAN can choose the wrong magnetic order, or give one to a crystal that really has none."], "caution": "Some of these results are doubtful; see the notes after them.", "values": {"infrared_active_lines": 13, "strongest_line_cm-1": 601, "its_intensity_km_per_mol": 701, "total_intensity_km_per_mol": 1979, "highest_polar_longitudinal_frequency_cm-1": 657, "lines": [{"frequency_cm-1": 43, "symmetry": "Eu (⊥ c)", "relative_intensity": 0, "raman_active": false, "kinetic_energy": "Cu 93%"}, {"frequency_cm-1": 482, "symmetry": "Eu (⊥ c)", "relative_intensity": 83, "raman_active": false, "kinetic_energy": "O 80%, Cu 20%", "motion": "stretches Cu–O"}, {"frequency_cm-1": 538, "symmetry": "Eu (⊥ c)", "relative_intensity": 31, "raman_active": false, "kinetic_energy": "O 79%, Cu 21%", "motion": "stretches Cu–O"}, {"frequency_cm-1": 593, "symmetry": "Eu (⊥ c)", "relative_intensity": 63, "raman_active": false, "kinetic_energy": "O 75%, Cu 25%", "motion": "stretches Cu–O"}, {"frequency_cm-1": 601, "symmetry": "A2u (∥ c)", "relative_intensity": 100, "raman_active": false, "kinetic_energy": "O 78%, Cu 22%", "motion": "stretches Cu–O"}, {"frequency_cm-1": 656, "symmetry": "A2u (∥ c)", "relative_intensity": 0, "raman_active": false, "kinetic_energy": "O 87%", "motion": "stretches Cu–O"}], "all_absorbing_lines_cm-1": [43, 93, 110, 111, 153, 202, 221, 326, 482, 538, 593, 601, 656], "their_relative_intensities": [0, 0, 0, 0, 1, 1, 0, 2, 83, 31, 63, 100, 0]}, "structure": {"origin_choice": 2, "cell": {"a": 5.799, "c": 9.845}, "sites": [["Cu", "8c", 0, 0, 0], ["Cu", "8d", 0, 0, 0.5], ["O", "4a", 0, 0.75, 0.125], ["O", "8e", 0, 0.25, 0.1366]], "relaxed_in": "r²SCAN", "starting_structure": "a measured one from the Crystallography Open Database"}, "ground_state": {"method": "r²SCAN", "program": "dft", "energy_above_hull_meV_per_atom": 13, "magnetic_order": "antiferromagnetic"}, "notes_on_the_results": {"notes": ["Perturbation theory here doesn't take r²SCAN with spin, so the crystal was relaxed again in PBEsol+U, with a U of 7 eV on Cu. These results are for that crystal, and the structure that is given is the one from which it began. The new cell is 0.9% larger, and its gap on the k-mesh is 1.07 eV.", "By symmetry, the optical modes are A1g + 2B1g + 3Eg, seen in Raman spectra alone; 5A2u + 8Eu, seen in infrared spectra alone; and 2A1u + 2B1u + 5B2u, seen in neither.", "The second strongest line, at 482 cm⁻¹, is 83% as strong as the strongest, so a small error could make them change places.", "The Born charges, as means over directions and each element's atoms, are 1.26 for Cu and −1.68 for O.", "The remaining notes are on the crystal's structure and ground state.", "In its magnetic order, a distortion strains the crystal by up to 0.4% and shifts atoms by up to 0.02 Å, which is averaged out in the structure that is given.", "Without a U, the gap in r²SCAN of a compound with moments on an open d shell can be several times too narrow."]}, "run_times": {"this_property": ["PBEsol+U single point, 2 runs (28 atoms, 32 k-points, spin-polarised): 72 to 84 s each on 4 vCPUs (Intel Xeon).", "PBEsol+U single point (28 atoms, 128 k-points, spin-polarised): 78 s on 16 vCPUs (Intel Xeon).", "PBEsol+U search for the lowest filling of the orbitals (28 atoms, 8 k-points, spin-polarised, light settings): 38 s on 4 vCPUs (AMD EPYC).", "PBEsol+U relaxation (28 atoms, 32 k-points, spin-polarised, 9 steps): 1.9 min on 16 vCPUs (AMD EPYC).", "PBEsol+U single point with band energies, 3 runs (28 atoms, 128 k-points, spin-polarised): from 30 s (bands at 7 k-points) to 2.3 min (bands at 58 k-points) on 16 vCPUs, summing to 3.5 min.", "PBEsol+U DFPT Γ-point phonons, permittivity and Born charges with their ground state (28 atoms, 60 k-points, 160-point k-mesh for the field's response in a reduced basis, spin-polarised): 95 min on 32 vCPUs (AMD EPYC).", "Together these used 53 vCPU-hours."]}}